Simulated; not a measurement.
{"formula": "Na3IO4", "space_group": "Pmn2_1", "property": "electric field gradients and quadrupole couplings", "method": {"name": "r²SCAN", "program": "dft", "known_error": "In our tests on 74 crystals, 83 quadrupole couplings of various elements lay typically 10% from the measured ones, and within 25% four times in five, though small ones can be far off."}, "notes": ["The gradients are for atoms at rest. Vzz is the tensor's principal value of largest size. A coupling is the size of eQVzz/h, for the isotope's tabulated quadrupole moment Q (Stone, IAEA, INDC(NDS)-0833, 2021). A site's number counts its element's sites in the structure's order.", "Spin–orbit coupling is left out, which can move the gradients at and beside I. In our tests it moved some heavy elements' by next to nothing, and Bi's in Bi₂Se₃ by over half.", "The remaining notes are on the crystal's structure and ground state.", "The gap in r²SCAN is typically 20 to 30% too narrow, by our tests."], "caution": "Some of these results are doubtful; see the notes after them.", "values": {"sites": {"Na1": {"Vzz_1e21_V_per_m2": -0.24, "asymmetry": 0.92, "isotope": "23Na", "quadrupole_coupling_size_MHz": 0.61, "highest_NQR_line_MHz": 0.345}, "Na2": {"Vzz_1e21_V_per_m2": -0.68, "asymmetry": 0.85, "isotope": "23Na", "quadrupole_coupling_size_MHz": 1.7, "highest_NQR_line_MHz": 0.946}, "I": {"Vzz_1e21_V_per_m2": -45.0, "asymmetry": 0.26, "Vzz_axis": "at 49° to its shortest bond (to O)", "isotope": "127I", "quadrupole_coupling_size_MHz": 749, "highest_NQR_line_MHz": 222}, "O1": {"Vzz_1e21_V_per_m2": 15.2, "asymmetry": 0.35, "isotope": "17O", "quadrupole_coupling_size_MHz": 9.38, "highest_NQR_line_MHz": 2.75}, "O2": {"Vzz_1e21_V_per_m2": 15.1, "asymmetry": 0.35, "isotope": "17O", "quadrupole_coupling_size_MHz": 9.37, "highest_NQR_line_MHz": 2.75}, "O3": {"Vzz_1e21_V_per_m2": 8.63, "asymmetry": 0.36, "isotope": "17O", "quadrupole_coupling_size_MHz": 5.34, "highest_NQR_line_MHz": 1.57}}}, "structure": {"cell": {"a": 9.038, "b": 4.885, "c": 4.894}, "sites": [["Na", "2a", 0, 0.24, 0], ["Na", "4b", 0.2499, 0.2508, 0.4964], ["I", "2a", 0, 0.7584, 0.4851], ["O", "2a", 0, 0.1376, 0.5106], ["O", "2a", 0, 0.7265, 0.107], ["O", "4b", 0.2176, 0.7538, 0.4896]], "relaxed_in": "r²SCAN", "starting_structure": "a calculated one from the Alexandria database"}, "ground_state": {"method": "r²SCAN", "program": "dft", "energy_above_hull_meV_per_atom": 54, "magnetic_order": "none"}, "notes_on_the_results": {"notes": ["By Löwdin's projections, I's p orbital along the axis of Vzz holds 1.19 electrons, and the two across it 0.88 each on average. These counts move charge from anions to cations, so they compare only between sites with like neighbours, and to about 0.03 electron. In our tests such counts followed large changes of a gradient, but not always those of about 10%.", "Where the asymmetry is near 1, Vzz's sign and axis say little."]}, "run_times": {"this_property": ["r²SCAN single point with electric field gradients (16 atoms, 180 k-points): 34 s on 4 vCPUs (Intel Xeon).", "r²SCAN single point (16 atoms, 180 k-points): 51 s on 4 vCPUs (Intel Xeon).", "Together these used 5.7 vCPU-minutes."]}}